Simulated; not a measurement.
{"formula": "Ti2O3", "space_group": "Immm", "property": "relaxed structure and formation energy", "method": {"name": "r²SCAN+U (U = 1.4 eV on Ti)", "program": "dft", "known_error": "On oxides and halides with a U in our tests, it missed measured formation enthalpies by 0.03 eV per atom and volumes by 1% on average. Its competing phases and elements may have used any of our builds. Put on one zero, their energies agreed within 0.13 meV per atom in nine of ten, but about one magnetic run in fifty ended in another state."}, "notes": ["A learned potential took the relaxation's first steps, and DFT finished it. No distortion of lower symmetry was looked for, except any that an order of spins or orbitals brings, so the crystal may be unstable against one.", "The hull is built from a list of measured and predicted phases of these elements, in the same method. Most of those were relaxed by a learned potential and then loosely by DFT, which in a few left the potential's cell as it was.", "The energies of the metals with a U, and of O₂, F₂ and Cl₂, each have a shift that is fitted to measured formation enthalpies.", "A label such as O1 counts that element's sites, in the structure's order.", "The formation energy is relative to Ti's fitted energy and O₂'s fitted energy.", "Its gap is called direct or indirect in the zone of the magnetic cell, which is 4 times as large as the crystal's primitive cell and folds its bands.", "In our tests on six oxides and oxyhalides of Ti or V with one d electron, the gap in r²SCAN with a U was 0.1 to 0.7 eV too narrow in three, but about 0.8 too wide in the three whose measured gaps are only 0.1 to 0.2 eV.", "r²SCAN+U can choose the wrong magnetic order, or give one to a crystal that really has none.", "A U can give moments to a compound with one d electron that really has none, as it does the metal SrVO₃, and VO₂, whose ions really pair."], "caution": "Some of these results are doubtful; see the notes after them.", "values": {"formation_energy_eV_per_atom": -3.146, "energy_above_hull_meV_per_atom": 0, "band_gap_eV": 0.71, "gap_is_direct": false, "least_direct_gap_eV": 0.76, "density_g_per_cm3": 4.23, "volume_Å3_per_atom": 11.27, "magnetic_order": "antiferromagnetic", "kind_of_order_is_decided_in_this_method": true, "net_moment_μB_per_formula_unit": 0.0, "dimensions_of_bonding": 3, "is_polar": false, "nearest_neighbours_Å": {"Ti–O": 1.97}, "neighbours": {"Ti": "6 O (2 at 1.97, 2 at 2.08 and 2 at 2.15 Å) and 1 Ti at 2.82 Å [TiO₆ octahedron, angles 80 to 99°]", "O1": "4 Ti at 2.08 Å", "O2": "4 Ti (2 at 1.97 and 2 at 2.15 Å)"}, "lowest_mixture_of_other_formulas": [{"formula": "Ti3O5", "space_group": "Cmc2_1", "share_of_atoms": 0.64, "formation_energy_eV_per_atom": -3.22, "structure_is_from": "our own calculations"}, {"formula": "Ti4O5", "space_group": "I4/m", "share_of_atoms": 0.36, "formation_energy_eV_per_atom": -2.902, "structure_is_from": "the Materials Project"}], "energy_above_that_mixture_meV_per_atom": -40}, "measured": ["Measured on Ti2O3 (corundum, R-3c): band gap 0.2 eV (optical conductivity).", "Measured on Ti2O3 (α, R-3c): band gap 0.1 eV (approximate value).", "Measured on Ti2O3 (phase not stated): band gap 0.2 eV (semiconducting phase below 390 K).", "Measured on Ti2O3 (R-3c): density 4.486 g/cm³ (298 K).", "Measured on Ti2O3 (R-3c): density 4.574 g/cm³ (X-ray).", "Measured on Ti2O3 (hexagonal, R-3c): density 4.6 g/cm³ (theoretical density).", "Measured on Ti2O3 (β, R-3c): formation enthalpy -1520.9 kJ/mol (298 K).", "Measured on Ti2O3 (trigonal, R-3c): formation enthalpy -1521 kJ/mol (298 K).", "Measured on Ti2O3 (corundum, R-3c): formation enthalpy -367 kcal/mol.", "Measured on Ti2O3 (R-3c): volume 10.44 Å³/atom (diffraction).", "Measured on Ti2O3 (R-3c): volume 10.53 Å³/atom (diffraction)."], "structure": {"cell": {"a": 3.062, "b": 3.835, "c": 9.599}, "sites": [["Ti", "4i", 0, 0, 0.147], ["O", "2b", 0, 0.5, 0.5], ["O", "4j", 0.5, 0, 0.3042]], "relaxed_in": "r²SCAN+U (U = 1.4 eV on Ti)", "before_relaxation": {"source": "a calculated one from the Open Quantum Materials Database", "space_group": "Immm", "cell": {"a": 2.947, "b": 3.983, "c": 8.95}, "sites": [["Ti", "4i", 0, 0, 0.154], ["O", "2b", 0, 0.5, 0.5], ["O", "4j", 0.5, 0, 0.3209]]}}, "notes_on_the_results": {"notes": ["Through its 6 O, Ti shares edges with 7 Ti, and corners with 4 Ti (Ti–O–Ti 153 to 180°).", "The Ti₃O₅ in the mixture lies 24 meV per atom below a measured form, which is in space group C2/m (COD 2310725).", "Another structure of this formula, one from the Materials Project in space group C2/c, lies 12 meV per atom above the crystal.", "The relaxed crystal is itself among the listed phases, one from OQMD.", "Occupations of the d shells' natural orbitals, out of 1 for each spin, with U = 1.4 eV on Ti: Ti, majority 0.95, 0.24, 0.19, 0.13, 0.11 and minority 0.22, 0.18, 0.11 × 2, 0.10.", "The electrons with a U may settle in several states, and this is the lowest that a search found in this cell."]}, "run_times": {"relaxation_and_ground_state": ["The learned potential PET-MAD, first guess at the structure, which DFT may not use (5 atoms): 14 s on 4 vCPUs (AMD EPYC).", "r²SCAN+U single point, 29 runs: from 5 s (5 atoms, 200 k-points, light settings) to 25 s (5 atoms, 200 k-points, spin-polarised) on 4 vCPUs (AMD EPYC), summing to 5.0 min.", "r²SCAN+U single point, 5 runs (spin-polarised): from 8 s (20 atoms, 108 k-points, light settings) to 12 s (20 atoms, 168 k-points) on 16 vCPUs (AMD EPYC), summing to 48 s.", "r²SCAN+U search for the lowest filling of the orbitals, 2 runs (spin-polarised, light settings): 12 s (20 atoms, 18 k-points) and 65 s (5 atoms, 48 k-points) on 4 vCPUs (AMD EPYC).", "r²SCAN+U relaxation, 2 runs (5 atoms, 320 k-points): 18 s (16 steps) and 21 s (spin-polarised, 6 steps) on 4 vCPUs (AMD EPYC).", "r²SCAN+U relaxation, 3 runs (spin-polarised, 7 steps): from 12 s (10 atoms, 200 k-points) to 18 s (20 atoms, 96 k-points) on 16 vCPUs (AMD EPYC), summing to 43 s.", "r²SCAN+U single point, 2 runs (10 atoms, spin-polarised, light settings): 15 s (100 k-points) and 21 s (120 k-points) on 4 vCPUs (AMD EPYC).", "r²SCAN+U single point with band energies, 3 runs (20 atoms, 168 k-points, spin-polarised): from 11 s (bands at 12 k-points) to 25 s (bands at 103 k-points) on 16 vCPUs (AMD EPYC), summing to 49 s.", "Together these used 69 vCPU-minutes."]}}